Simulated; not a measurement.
{"subject": "Diffusion of one Cu adatom on Si(100)-(2×1), with one OH and one H on each dimer, and every OH on the same side of the row", "series": ["Adatoms on Si(100)-(2×1), with one OH and one H on each dimer, and every OH on the same side of the row, in which the adatom changes"], "substrate": "The cell has H₂₄O₄Si₅₆ and one adatom, in 10.87 × 10.87 Å at 90°, and is 26.5 Å high. The slab was cut from the bulk crystal, with 7 atomic layers and an H-capped back. The lowest 2 layers and their H are held. The best arrangements from annealing with the learned potential PET-MAD-S were at most 0.01 eV lower in DFT. Its lattice constants are r²SCAN+rVV10's. The clean slab was relaxed in each semilocal method, also from one random shake, which found nothing lower by over 0.02 eV.", "method": {"r²SCAN+rVV10": "Plane-wave PAW in the DFT code, with a cutoff of 570 eV (the middle of a smooth one), 2 × 2 k-points shifted off Γ, Gaussian smearing of 0.01 eV extrapolated to zero, and a dipole correction. Spin is collinear, with a free moment. Each site and saddle is converged to 0.03 eV/Å on DFT's own forces, and each saddle's DFT curvature along its path is negative or nearly zero, unless a doubt says otherwise. Forces had an SCF tolerance of 1e-6 eV an atom, which is looser than the default. Each energy had the default, and the program's search for lower electronic states.", "rev-vdW-DF2": "Converged in the same way in the same cell, with a cutoff of 510 eV. r²SCAN+rVV10's points didn't give its barriers, so it had a search of its own, from those paths.", "PBEsol": "Converged in the same way in the same cell, with a cutoff of 510 eV. r²SCAN+rVV10's points didn't give its barriers, so it had a search of its own, from those paths.", "HSE06+D3(BJ)": "Single points on r²SCAN+rVV10's structures, at 510 eV, with the search for lower electronic states. D3 has its published weights, under which its coefficients can jump along a path, so the barriers are HSE06's without it. Only each route's highest saddle was repeated.", "search": "The learned potential PET-MAD-S v1.6.0, corrected to this case's 910 r²SCAN+rVV10 points, proposed the structures. From 25 unlike places it found 37 sites and traced 72 paths between sites. Exchange with the surface's atoms isn't covered. Every energy here is DFT's, but which sites a saddle joins, and the stability of each point in other directions, rest on that corrected potential. Two uncorrected potentials also relaxed starts on and between the surface's caps. DFT tried 4 proposals of theirs, which gave no site under the lowest until then. Further rounds let routes stop at minima beneath the surface that lie above the lowest site, but DFT converged no lower route, so the sites and routes are the earlier rounds'.", "left_out": "The energies have no zero-point or thermal part, and no spin–orbit coupling. The cell is neutral, and the surface has no defects but those named."}, "known_errors": ["Against 87 measured barriers on flat faces, mostly of metals, r²SCAN+rVV10's median error is 26% (0.08 eV), more often too high than too low, which misses our mark of 20%. Between cases that share an adatom or a substrate and differ by over 0.1 eV, it has the right order in 169 of 186 pairs, with a mean error of 47% of the mean difference. The measurements have errors too, and those of different laboratories sometimes differ severalfold. Only 9 of them aren't on metals (Ge(001), Si(001), TiO2(110), graphene), and there the median error is 31% (0.09 eV), or 26% in PBEsol.", "Against 26 measured adsorption energies of metal atoms, nearly all on metals, r²SCAN+rVV10's median error is 26% (0.53 eV; always guessing the measured median gives 15%), and it binds too strongly in 21. That misses our mark of 10%.", "A harder search from other starts, begun on another potential, was made for 19 random cases of this sort (4 slower ones, on the less symmetric faces above all, had not ended, and may do worse). It changed 1 of 18 barriers by over 0.03 eV (+0.12 eV), and 3 more had a value in only one of the searches. Rearranged structures are only met by chance, and it met one over 0.1 eV below the usual search's lowest in 4 of those cases. In one its lowest site was 0.1 eV (3%) lower.", "Thicker or wider slabs of this sort weren't tried with an adatom."], "meanings": "An adsorption energy is from the clean slab and the free atom, and is negative where the atom binds. A barrier for hopping is the highest saddle on the lowest route that was found from the adatom's lowest site to a copy of it, less that site's energy. A structure counts as rearranged, and not as a site, if an atom of the slab has left its place, or if the adatom lies over 2 Å below where it would touch the slab from above (by covalent radii). The capping O isn't counted in that height, so a site may lie between the caps or under them. At a site no such O has come off the slab. Hydrogen isn't counted in that height, and at a site the hydrogens may have turned, and one may have left its atom, by up to 4.2 Å.", "doubts": ["Some of these results are doubtful; see the notes after them."], "energies_eV": {"barrier for hopping, in the easiest direction": {"r²SCAN+rVV10": 0.317, "HSE06": 0.349}, "barrier for hopping, in any other direction": {"r²SCAN+rVV10": 0.658, "HSE06": 0.369}, "adsorption energy": {"r²SCAN+rVV10": -1.993, "rev-vdW-DF2": -1.649, "PBEsol": -2.33, "HSE06+D3(BJ)": -1.333}, "adsorption energy in a structure with a surface bond to H opened": {"r²SCAN+rVV10": -1.435, "rev-vdW-DF2": -0.988}, "adsorption energy in the rearranged structure": {"r²SCAN+rVV10": -2.33}}, "not_found": ["rev-vdW-DF2 has no barrier for hopping in the easiest direction, as its search ended with no route whose site and highest saddle it had both matched to converged ones.", "PBEsol has no barrier for hopping in the easiest direction, as its search ended with no route whose site and highest saddle it had both matched to converged ones."], "agreement_between_methods": ["The barrier for hopping spans 0.032 eV among these 2 methods, or 10% of their mean size.", "The adsorption energy spans 0.997 eV among these 4 methods, or 55% of their mean size.", "The adsorption energy in a structure with a surface bond to H opened spans 0.447 eV among these 2 methods, or 37% of their mean size.", "They agree on the sign of each energy that more than one of them gives."], "routes_in_r²SCAN+rVV10": {"barrier for hopping, in the easiest direction": "The route runs along the dimer rows. On the corrected potential the route has 4 moves, of 2.2, 0.2, 0.1 and 2.2 Å, and advances by (2.7, 2.7) Å. A move of under 0.3 Å is the surface's own rearrangement, such as a dimer's flip. At its highest saddle it is mostly the surface's atoms that move.", "barrier for hopping, in any other direction": "The route runs across the dimer rows. On the corrected potential the route has 9 moves, of 1.9, 0.7, 0.0, 2.0, 3.0, 2.4, 0.1, 2.0 and 0.1 Å, and advances by (2.7, -8.2) Å. A move of under 0.3 Å is the surface's own rearrangement, such as a dimer's flip."}, "sites_and_saddles_in_r²SCAN+rVV10": {"lowest site": {"nearest_neighbours_A": "1 Si at 2.33, 2 Si at 2.36, 2 Si at 2.39, 1 Si at 2.40", "height_over_the_clean_slab's_outermost_atom_A": -1.82, "most_displaced_atom_of_the_slab_but_any_H_that_keeps_its_bond": "O, by 0.53 Å", "adatom's_Bader_charge_e": -0.15, "adatom's_Hirshfeld_moment_muB": 0.0, "atoms_around_the_adatom_A": "Cu 0.00 0.00 0.00; Si -1.32 1.32 -1.40; Si -2.29 -0.56 -0.17; Si 0.57 2.29 -0.19; Si -0.46 -2.34 -0.17; Si 2.34 0.46 -0.19; Si 1.38 -1.38 -1.41; Si 0.04 -0.03 -2.84; H 2.81 0.10 1.19; H -0.10 -2.81 1.20; H -0.17 2.47 1.94; O -2.90 -0.21 1.33; O 0.31 3.00 1.30; H -3.67 -0.73 1.57"}, "saddle of the hop in the easiest direction": {"energy_over_the_lowest_site_eV": 0.317, "nearest_neighbours_A": "1 Si at 2.28, 1 Si at 2.30, 1 Si at 2.43, 1 Si at 2.46, 1 Si at 2.60, 1 Si at 2.61", "height_over_the_clean_slab's_outermost_atom_A": -1.87, "most_displaced_atom_of_the_slab_but_any_H_that_keeps_its_bond": "O, by 0.80 Å", "adatom's_Bader_charge_e": -0.18, "adatom's_Hirshfeld_moment_muB": 0.01, "highest_filled_and_lowest_empty_level_at_the_sampled_k_points_from_the_vacuum_eV": {"HSE06+D3(BJ)": [-3.59, -3.36]}, "adatom's_rough_share_of_the_motion_along_the_path": 0.05, "atoms_around_the_adatom_A": "Cu 0.00 0.00 0.00; Si -2.27 0.17 -0.08; Si 0.09 -2.30 -0.04; Si 1.66 -1.11 -1.38; Si -1.09 1.71 -1.39; Si 2.49 0.75 -0.12; Si 0.75 2.50 -0.12; Si 0.26 0.26 -2.76; H 2.92 0.42 1.27; H 0.75 -2.95 1.13; H -0.10 2.61 1.97; O -2.99 0.77 1.29; O 0.45 3.14 1.39; H -3.72 0.24 1.64; Si -3.72 -1.15 -1.36; Si -1.13 -3.77 -1.35"}, "saddle of the hop in another direction": {"energy_over_the_lowest_site_eV": 0.658, "nearest_neighbours_A": "1 Si at 2.27, 1 O at 2.32, 1 Si at 2.44", "height_over_the_clean_slab's_outermost_atom_A": -1.21, "most_displaced_atom_of_the_slab_but_any_H_that_keeps_its_bond": "O, by 0.73 Å", "adatom's_Bader_charge_e": 0.02, "adatom's_Hirshfeld_moment_muB": 0.38, "cell's_moment_muB": 1.0, "highest_filled_and_lowest_empty_level_at_the_sampled_k_points_from_the_vacuum_eV": {"r²SCAN+rVV10": [-3.87, -3.38], "HSE06+D3(BJ)": [-3.8, -3.17]}, "adatom's_rough_share_of_the_motion_along_the_path": 0.46, "atoms_around_the_adatom_A": "Cu 0.00 0.00 0.00; Si 0.85 -0.48 -2.05; O 2.05 0.87 0.65; Si -0.15 -2.33 -0.69; O -0.84 -2.55 0.85; Si 2.68 0.48 -0.87; H -0.25 -2.37 1.60; H 2.43 1.63 1.11; Si -0.56 0.97 -3.29; H -3.43 1.10 0.61; Si -1.97 2.38 -1.99; H -0.68 3.85 0.60; Si -3.77 1.47 -0.79"}, "other site 1": {"energy_over_the_lowest_site_eV": 0.079, "nearest_neighbours_A": "1 Si at 2.25, 1 Si at 2.26", "height_over_the_clean_slab's_outermost_atom_A": -0.76, "most_displaced_atom_of_the_slab_but_any_H_that_keeps_its_bond": "O, by 1.63 Å, with its neighbours 1 H at 0.96, 1 Si at 1.67 Å", "adatom's_Bader_charge_e": -0.2, "adatom's_Hirshfeld_moment_muB": 0.3, "cell's_moment_muB": 1.0, "highest_filled_and_lowest_empty_level_at_the_sampled_k_points_from_the_vacuum_eV": {"r²SCAN+rVV10": [-4.68, -3.98]}, "atoms_around_the_adatom_A": "Cu 0.00 0.00 0.00; Si 1.46 -1.28 -1.13; Si -1.27 1.47 -1.14; H 2.37 -2.17 -0.34; O -2.20 2.57 -0.30; Si -2.59 0.04 -2.48; Si 0.07 -2.60 -2.47; H -2.96 2.22 0.18; Si 2.78 0.12 -2.47; Si 0.15 2.79 -2.47; H 1.09 3.71 0.82; Si -1.76 -3.48 -1.26; H -1.41 -3.85 0.14; Si -3.49 -1.76 -1.25; O -3.92 -1.27 0.28"}, "other site 2": {"energy_over_the_lowest_site_eV": 0.092, "nearest_neighbours_A": "1 Si at 2.25, 1 Si at 2.26", "height_over_the_clean_slab's_outermost_atom_A": -0.73, "most_displaced_atom_of_the_slab_but_any_H_that_keeps_its_bond": "O, by 1.67 Å, with its neighbours 1 H at 0.96, 1 Si at 1.66 Å", "adatom's_Bader_charge_e": -0.17, "adatom's_Hirshfeld_moment_muB": 0.3, "cell's_moment_muB": 1.0, "highest_filled_and_lowest_empty_level_at_the_sampled_k_points_from_the_vacuum_eV": {"r²SCAN+rVV10": [-4.8, -4.09]}, "atoms_around_the_adatom_A": "Cu 0.00 0.00 0.00; Si 1.35 -1.37 -1.16; Si -1.37 1.36 -1.17; H 2.25 -2.27 -0.35; O -2.44 2.34 -0.36; Si 0.07 2.65 -2.52; Si -2.68 -0.08 -2.49; Si 2.71 -0.01 -2.50; Si -0.02 -2.73 -2.50; H -2.06 3.08 0.12; O 1.34 3.96 0.23"}, "other site 3": {"energy_over_the_lowest_site_eV": 0.123, "nearest_neighbours_A": "1 H at 1.54, 1 H at 1.84, 1 Si at 2.34, 1 Si at 2.37, 1 Si at 2.50", "height_over_the_clean_slab's_outermost_atom_A": -1.13, "most_displaced_atom_of_the_slab_but_any_H_that_keeps_its_bond": "H, by 2.56 Å, with its neighbours 1 Cu at 1.54 Å", "adatom's_Bader_charge_e": 0.2, "adatom's_Hirshfeld_moment_muB": 0.16, "cell's_moment_muB": 1.0, "highest_filled_and_lowest_empty_level_at_the_sampled_k_points_from_the_vacuum_eV": {"r²SCAN+rVV10": [-5.26, -4.66]}, "atoms_around_the_adatom_A": "Cu 0.00 0.00 0.00; H 0.71 -1.06 0.86; H 0.77 1.62 0.43; Si -0.37 0.45 -2.27; Si -2.14 -0.44 -0.91; Si 0.50 2.24 -0.97; H 0.87 -2.81 0.83; H 2.84 -0.99 0.86; Si 1.07 -1.01 -3.42; O 1.19 -3.72 0.71; O 3.79 -0.99 0.67; Si 2.46 -2.41 -2.12; Si -3.87 1.26 -0.90"}, "rearranged structure": {"energy_over_the_lowest_site_eV": -0.338, "place": "beneath the surface", "nearest_neighbours_A": "2 Si at 2.38, 2 Si at 2.39, 1 Si at 2.40, 1 Si at 2.52", "height_over_the_clean_slab's_outermost_atom_A": -3.5, "most_displaced_atom_of_the_slab_but_any_H_that_keeps_its_bond": "Si, by 0.10 Å", "adatom's_Bader_charge_e": -0.01, "adatom's_Hirshfeld_moment_muB": 0.0, "atoms_around_the_adatom_A": "Cu 0.00 0.00 0.00; Si 1.98 0.84 -1.02; Si -0.84 -1.98 -1.01; Si 0.52 2.32 0.27; Si -2.32 -0.52 0.27; Si -1.34 1.34 1.48; Si 0.55 -0.55 -2.40; H -0.97 0.97 2.88; Si 3.36 -0.62 0.25; Si 0.61 -3.36 0.26; Si 2.39 -2.40 1.46; Si -0.81 3.54 -1.23; Si -3.54 0.80 -1.23; Si -2.17 2.16 -2.53; Si -0.79 0.79 -3.82; O 1.86 -1.99 2.99"}, "structure with a surface bond to H opened": {"found": "Apart from the search, by a relaxation that began with the atom inside such a bond. Here one O–H bond has gone from 0.96 to 3.24 Å, with that H 1.48 Å from the adatom. Any other method relaxed this structure.", "nearest_neighbours_A": "1 H at 1.48, 1 O at 1.83, 1 O at 2.05", "height_over_the_clean_slab's_outermost_atom_A": 0.16, "most_displaced_atom_of_the_slab_but_any_H_that_keeps_its_bond": "H, by 2.73 Å, with its neighbours 1 Cu at 1.48 Å", "adatom's_Hirshfeld_moment_muB": 0.63, "atoms_around_the_adatom_A": "Cu 0.00 0.00 0.00; H -0.24 1.23 0.79; O -0.41 -1.66 -0.64; O 1.83 0.65 -0.69; H 2.12 1.43 -0.21; Si -0.16 -2.27 -2.11; Si 2.48 0.34 -2.25; Si 0.72 -0.57 -3.50; H -3.56 1.03 -0.76; H -0.85 3.75 -0.77"}}, "in_the_other_searches": {"rev-vdW-DF2": {"lowest site": {"nearest_neighbours_A": "2 Si at 2.27", "size_of_the_adatom's_moment_muB": 0.27}}, "PBEsol": {"lowest site": {"nearest_neighbours_A": "1 Si at 2.33, 2 Si at 2.37, 1 Si at 2.39, 1 Si at 2.40, 1 Si at 2.42", "size_of_the_adatom's_moment_muB": 0.0}}}, "clean_surface": {"band_edges_on_a_Γ_centred_2x2_mesh_from_the_vacuum_eV": {"r²SCAN+rVV10": [-4.86, -3.55], "HSE06+D3(BJ)": [-5.15, -3.41]}, "the_same_at_the_k_points_of_the_adatom's_runs,_which_can_miss_the_edges": {"r²SCAN+rVV10": [-4.92, -3.38], "HSE06+D3(BJ)": [-5.21, -3.23]}}, "free_atom": {"moment_muB": {"r²SCAN+rVV10": 1.0, "rev-vdW-DF2": 1.0, "PBEsol": 1.0, "HSE06+D3(BJ)": 1.0}}, "notes_on_the_results": {"doubts": ["The search's lowest site opens no bond of the surface's caps. A separate start, with the atom inside one of the surface's bonds to H, ended with one O–H bond open, 0.56 eV higher in r²SCAN+rVV10. That is only a local minimum, and the search itself converged a lower one with such a bond open, 0.12 eV above its lowest site.", "The search in r²SCAN+rVV10 ended with a site or path that DFT hadn't converged and that might change a barrier.", "The search in r²SCAN+rVV10, rev-vdW-DF2 and PBEsol stopped at its limit of paths or time, with rival routes untraced, so a barrier may be too high, and the direction that is called the easiest is only the easiest that was found.", "In r²SCAN+rVV10 the routes are those of an earlier round of the search. The last round's corrected potential lost one of them, or put its site or top at a point that DFT hadn't converged, within 0.1 eV.", "r²SCAN+rVV10 converged on a lower saddle than the one given, which the search's last paths don't include, so it may have missed a lower route.", "The search met a structure in which the atom has gone beneath the surface, or displaced or reacted with its atoms, and which is 0.34 eV lower in r²SCAN+rVV10, 0.15 eV lower in rev-vdW-DF2 and 0.30 eV lower in PBEsol. So any barriers are those of a metastable adatom, and the barrier to that structure, which wasn't calculated, may be lower.", "In r²SCAN+rVV10 a path between sites that is lower than the hop leads down into a rearranged structure, on the corrected potential. It wasn't counted as a hop, so the atom may well sink or react before it hops, and no rates are given.", "At the lowest site the atom lies within the top layers, with six or more of their atoms around it, so it is no ordinary adatom.", "At the lowest site an atom far from the adatom has moved by 0.4 Å, so its energy probably depends on the cell's size.", "In r²SCAN+rVV10 the lowest site, saddle of the hop in the easiest direction and rearranged structure have partly filled or nearly touching levels, so the energy and moment there may depend on the cell and the k-mesh, and no polaron was sought.", "In HSE06+D3(BJ) the lowest site has partly filled or nearly touching levels, so the energy and moment there may depend on the cell and the k-mesh, and no polaron was sought."]}, "run_times": ["r²SCAN+rVV10 relaxation of a clean slab (84 atoms): 84 s on 16 vCPUs (AMD EPYC).", "search for sites and paths on the learned potential PET-MAD-S v1.6.0 (85 atoms): 2,391 s on 8 vCPUs (AMD EPYC).", "r²SCAN+rVV10 single points that steer the search in the DFT code, 181 runs (85 atoms): 33 to 486 s each on 16 vCPUs (AMD EPYC, AMD EPYC 9755, Intel Xeon, Intel Xeon 6975P-C, Intel Xeon Platinum 8259CL, Intel Xeon Platinum 8375C, Intel Xeon Platinum 8488C).", "search for sites and paths on the learned potential PET-MAD-S v1.6.0, corrected to the DFT points so far, 21 runs (85 atoms): 2,707 to 14,084 s each on 16 vCPUs (AMD EPYC, Intel Xeon).", "r²SCAN+rVV10 points that settle a minimum, and its search for lower states, in the DFT code, 12 runs (85 atoms): 252 to 857 s each on 16 vCPUs (AMD EPYC, AMD EPYC 9755, Intel Xeon).", "r²SCAN+rVV10 points that settle a saddle, and its search for lower states, in the DFT code, 45 runs (85 atoms): 125 to 8,908 s each on 16 vCPUs (AMD EPYC, AMD EPYC 9755, Intel Xeon, Intel Xeon 6975P-C, Intel Xeon Platinum 8175M, Intel Xeon Platinum 8488C).", "search for sites between the caps, on the learned potential PET-MAD-S v1.6.0 (85 atoms): 156 s on 16 vCPUs (Intel Xeon).", "search for sites between the caps, on the learned potential PET-OMat-S v1.0.0 (85 atoms): 206 s on 16 vCPUs (AMD EPYC).", "r²SCAN+rVV10 single points that steer the search in the DFT code, 46 runs (85 atoms): 11 to 22 s each on one H100.", "r²SCAN+rVV10 points that settle a saddle, and its search for lower states, in the DFT code, 14 runs (85 atoms): 42 to 205 s each on one H100.", "r²SCAN+rVV10 points that settle a minimum, and its search for lower states, in the DFT code, 8 runs (85 atoms): 27 to 77 s each on one H100.", "r²SCAN+rVV10 single point of a clean slab, with the search for lower states, in the DFT code (84 atoms): 50 s on 16 vCPUs (AMD EPYC).", "r²SCAN+rVV10 states of a free atom in the DFT code (1 atoms): 40 s on 8 vCPUs (AMD EPYC).", "r²SCAN+rVV10 single point of a clean slab, for its band edges, in the DFT code (84 atoms): 11 s on one H200.", "rev-vdW-DF2 relaxation of a clean slab, 2 runs (84 atoms): 27 to 84 s each on 16 vCPUs (AMD EPYC).", "rev-vdW-DF2 points that settle a minimum, and its search for lower states, in the DFT code, 6 runs (85 atoms): 42 to 89 s each on one H100.", "PBEsol relaxation of a clean slab, 2 runs (84 atoms): 25 to 59 s each on 16 vCPUs (AMD EPYC, Intel Xeon).", "PBEsol points that settle a minimum, and its search for lower states, in the DFT code, 5 runs (85 atoms): 40 to 94 s each on one H100.", "rev-vdW-DF2 single point of a clean slab, with the search for lower states, in the DFT code (84 atoms): 55 s on 16 vCPUs (AMD EPYC).", "rev-vdW-DF2 states of a free atom in the DFT code (1 atoms): 20 s on 8 vCPUs (AMD EPYC).", "rev-vdW-DF2 points that settle a saddle, and its search for lower states, in the DFT code, 7 runs (85 atoms): 30 to 129 s each on one H100.", "search for sites and paths on the learned potential PET-OMat-S v1.0.0, corrected to the DFT points so far, 2 runs (85 atoms): 6,412 to 8,636 s each on 16 vCPUs (AMD EPYC, Intel Xeon).", "rev-vdW-DF2 single points that steer the search in the DFT code, 21 runs (85 atoms): 11 to 43 s each on one H100.", "PBEsol single point of a clean slab, with the search for lower states, in the DFT code (84 atoms): 62 s on 16 vCPUs (AMD EPYC).", "PBEsol states of a free atom in the DFT code (1 atoms): 11 s on 8 vCPUs (AMD EPYC).", "PBEsol points that settle a saddle, and its search for lower states, in the DFT code, 7 runs (85 atoms): 28 to 109 s each on one H100.", "search for sites and paths on the learned potential PET-OMAD-S v1.0.0, corrected to the DFT points so far, 2 runs (85 atoms): 7,832 to 8,067 s each on 16 vCPUs (AMD EPYC).", "PBEsol single points that steer the search in the DFT code, 21 runs (85 atoms): 10 to 26 s each on one H100.", "HSE06+D3(BJ) single point of a clean slab, with the search for lower states, in the DFT code (84 atoms): 31 s on one H100.", "HSE06+D3(BJ) states of a free atom in the DFT code (1 atoms): 29 s on 8 vCPUs (AMD EPYC).", "HSE06+D3(BJ) single point of a clean slab, for its band edges, in the DFT code (84 atoms): 13 s on one H100.", "HSE06+D3(BJ) single points, with the search for lower states, in the DFT code (85 atoms): 84 s on one H100."]}